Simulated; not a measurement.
{"formula": "VSnSb", "space_group": "Fddd", "property": "Mössbauer parameters", "of": {"nucleus": "121Sb"}, "method": {"name": "r²SCAN", "program": "dft", "known_error": "In our tests its isomer shifts missed 16 measured ones by 0.5 mm/s on average, and its quadrupole couplings missed 83 measured ones of various elements, three of them Sb's, by 10% in the median."}, "notes": ["The parameters are for atoms at rest. Velocities are for the γ ray of 37.13 keV. The coupling is eQVzz, for the ground level's tabulated quadrupole moment Q of −543 mb (Stone, IAEA, INDC(NDS)-0833, 2021).", "The hyperfine field rests on the calculated magnetic order, leaves out its orbital and dipolar parts, and isn't given as a value. At Sb in Pd₂MnSb it was 15% too large (Phys. Rev. C 13, OSTI 7362589).", "The isomer shift is against InSb, from the density at the nucleus by a straight line that is fitted to the measured shifts of 16 sites. In our tests that line put InSb itself at +0.47 mm/s, and not at zero. How well it ranks similar crystals hasn't been tested.", "Spin–orbit coupling is left out, which can move the gradients at and beside Sn and Sb. In our tests it moved some heavy elements' by next to nothing, and Bi's in Bi₂Se₃ by over half.", "The gradients are those of the magnetic state, whose order, uneven filling of the orbitals or slight distortion can give a site a gradient or an asymmetry that the structure's symmetry forbids.", "The remaining notes are on the crystal's structure and ground state.", "r²SCAN puts grey tin, the reference for Sn, about 0.1 eV per atom too far below white tin, the metal (against the real difference in Mehl et al., arXiv:2010.07168). So a metal's formation energy can be about 0.1 eV too high for each Sn atom, as our fit to measured intermetallics also finds, with a wide scatter. That changes its energy above the hull only where elemental Sn is a competing phase."], "caution": "The crystal's structure or ground state is in some doubt; see the notes after the results.", "values": {"sites": {"Sb": {"isomer_shift_mm_per_s": -0.54, "quadrupole_coupling_mm_per_s": 10.04, "Vzz_1e21_V_per_m2": -22.9, "asymmetry": 0.38, "Vzz_axis": "at 27° to its shortest bond (to V)", "contact_hyperfine_field_T": null}}}, "structure": {"origin_choice": 2, "cell": {"a": 5.58, "b": 9.558, "c": 18.32}, "sites": [["V", "16g", 0.125, 0.125, 0.2517], ["Sn", "16g", 0.125, 0.125, 0.5452], ["Sb", "16f", 0.125, 0.289, 0.125]], "relaxed_in": "r²SCAN", "starting_structure": "a calculated one from the Open Quantum Materials Database"}, "ground_state": {"method": "r²SCAN", "program": "dft", "energy_above_hull_meV_per_atom": 138, "magnetic_order": "antiferromagnetic"}, "notes_on_the_results": {"notes": ["At Sb the calculation gives a contact hyperfine field of zero.", "By Löwdin's projections, Sb's valence shell holds 1.68 s and 3.33 p electrons, of which the p orbital along the axis of Vzz holds 1.25 electrons, and the two across it 1.04 each on average. These counts move charge from anions to cations, so they compare only between sites with like neighbours, and to about 0.03 electron. In our tests such counts followed large changes of a gradient, but not always those of about 10%. In a few test crystals an s electron was worth about −19 mm/s of shift, and a p electron +1.", "The remaining notes are on the crystal's structure and ground state.", "Another structure of this formula, one from OQMD in space group Fddd too but with its atoms arranged differently, lies 47 meV per atom below the crystal.", "Only some starts reach its moments, and DFT often gives such a metal moments that the real one lacks, so this one's may not be real."]}, "run_times": {"this_property": ["r²SCAN single point with electric field gradients, 2 runs (12 atoms, spin-polarised): 1.8 min (384 k-points) and 2.8 min (768 k-points) on 16 vCPUs (Intel Xeon).", "r²SCAN single point (12 atoms, 384 k-points, spin-polarised): 3.0 min on 16 vCPUs (Intel Xeon).", "Together these used 2.0 vCPU-hours."]}}